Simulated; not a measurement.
{"formula": "ZnMo2O4", "space_group": "P-1", "property": "altermagnetism and spin splitting", "method": {"name": "r²SCAN+U (U = 2.7 eV on Mo)", "program": "dft", "known_error": "Its classing of a given order agreed with a second analysis for all 137 antiferromagnets in our tests, so it is as sure as the calculated order and structure."}, "notes": ["The remaining notes are on the crystal's structure and ground state.", "The gap in r²SCAN+U may be too narrow, but a U on Mo or W can also open a gap in a crystal that is really a metal.", "r²SCAN+U can choose the wrong magnetic order, or give one to a crystal that really has none."], "caution": "The crystal's structure or ground state is in some doubt; see the notes after the results.", "values": {"is_altermagnet": false, "largest_spin_moment_within_a_sphere_μB": 1.69}, "structure": {"cell": {"a": 3.227, "b": 7.49, "c": 7.801, "alpha": 78.48, "beta": 79.42, "gamma": 78.02}, "sites": [["Zn", "2i", 0.1053, 0.4062, 0.3954], ["Mo", "2i", 0.1657, 0.0092, 0.691], ["Mo", "2i", 0.3576, 0.3181, 0.9644], ["O", "2i", 0.1314, 0.8255, 0.9044], ["O", "2i", 0.1791, 0.508, 0.146], ["O", "2i", 0.2203, 0.1328, 0.4184], ["O", "2i", 0.4608, 0.8517, 0.2336]], "relaxed_in": "r²SCAN+U (U = 2.7 eV on Mo)", "starting_structure": "a calculated one from the Materials Project"}, "ground_state": {"method": "r²SCAN+U", "program": "dft", "energy_above_hull_meV_per_atom": 123, "magnetic_order": "antiferromagnetic"}, "notes_on_the_results": {"notes": ["In the calculated order, spins are opposed in 1/3 of the Mo2–Mo2 pairs at 3.23 Å and in all at 3.25 Å. An element's sites are numbered as they come in the structure. The real crystal's pattern can be another.", "It isn't an altermagnet, since a translation takes one spin's atoms to the other's, which makes the two spins' bands the same at every k-point. None of the orders that were searched is one.", "The remaining notes are on the crystal's structure and ground state.", "The crystal's relaxation began in space group P1 with 14 atoms in the primitive cell, and ended within 0.03 Å of the higher symmetry of space group P-1.", "The crystal lies 123 meV per atom above another structure of this formula, one from the Materials Project in space group Fd-3m.", "A U works against bonds between atoms of Mo or W, and favours moments in their place. In this crystal, atoms of Mo or W have moments, and their polyhedra share edges or faces. Not all such neighbours really bond. But if these do, their moments, their couplings and the gap may be false, and a form with shorter bonds may be more stable. An oxide may also seem much more stable than it is: of 36 with such moments, the U lowered the energy above the hull in 28, and by over 100 meV per atom in 11."]}}